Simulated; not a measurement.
{"formula": "La3Cu3Sb4", "space_group": "I-43d", "property": "relaxed structure and formation energy", "method": {"name": "r²SCAN", "program": "dft", "known_error": "On compounds other than oxides and halides in our tests, it missed measured formation enthalpies by 0.06 eV per atom and volumes by 1.6% on average. Its competing phases and elements may have used one too. Put on one zero, their energies agreed within 0.13 meV per atom in nine of ten, but about one magnetic run in fifty ended in another state."}, "notes": ["A learned potential took the relaxation's first steps, and DFT finished it. No distortion of lower symmetry was looked for, except any that an order of spins or orbitals brings, so the crystal may be unstable against one.", "The values with spin–orbit coupling rest on a further run, with no atom moved. All the others leave it out.", "The hull is built from a list of measured and predicted phases of these elements, in the same method. Most of those were relaxed by a learned potential and then loosely by DFT, which in a few left the potential's cell as it was.", "In our tests the cohesive energies of 22 transition metals missed by 0.4 eV per atom on average, and a compound carries its elements' errors in proportion.", "The formation energy is relative to double hcp La, fcc Cu and rhombohedral Sb.", "Our list of phases has no other structure of this formula, so none was compared.", "Its band edges weren't searched for again with spin–orbit coupling, so its gap with that may be too wide. Its two gaps alone don't show whether spin–orbit coupling has inverted the bands."], "caution": "Some of these results are doubtful; see the notes after them.", "structure": {"cell": {"a": 9.888}, "sites": [["La", "12a", 0.375, 0, 0.25], ["Cu", "12b", 0.875, 0, 0.25], ["Sb", "16c", 0.0779, 0.0779, 0.0779]], "relaxed_in": "r²SCAN", "before_relaxation": {"source": "a calculated one from the Materials Project", "space_group": "I-43d", "cell": {"a": 9.891}, "sites": [["La", "12a", 0.375, 0, 0.25], ["Cu", "12b", 0.875, 0, 0.25], ["Sb", "16c", 0.0797, 0.0797, 0.0797]]}}, "values": {"formation_energy_eV_per_atom": -0.953, "energy_above_hull_meV_per_atom": 0, "cohesive_energy_eV_per_atom": 4.32, "band_gap_eV": 0.42, "gap_is_direct": false, "least_direct_gap_eV": 0.43, "density_g_per_cm3": 7.52, "volume_Å3_per_atom": 24.17, "magnetic_order": "none", "formation_energy_with_spin_orbit_eV_per_atom": -0.953, "band_gap_with_spin_orbit_eV": 0.32, "least_direct_gap_with_spin_orbit_eV": 0.35, "dimensions_of_bonding": 3, "is_polar": false, "nearest_neighbours_Å": {"Cu–Sb": 2.74, "La–Cu": 3.03}, "neighbours": {"La": "4 Cu at 3.03 Å and 8 Sb (4 at 3.36 and 4 at 3.48 Å)", "Cu": "4 Sb at 2.74 Å and 4 La at 3.03 Å", "Sb": "3 Cu at 2.74 Å and 6 La (3 at 3.36 and 3 at 3.48 Å)"}, "shortest_distances_of_other_pairs_Å": {"Sb–Sb": 3.74}, "lowest_mixture_of_other_formulas": [{"formula": "LaSb", "space_group": "Fm-3m", "share_of_atoms": 0.4, "formation_energy_eV_per_atom": -1.534, "structure_is_from": "the Materials Project"}, {"formula": "LaCuSb2", "space_group": "P4/nmm", "share_of_atoms": 0.4, "formation_energy_eV_per_atom": -0.834, "structure_is_from": "the Materials Project"}, {"formula": "Cu", "share_of_atoms": 0.2}], "energy_above_that_mixture_meV_per_atom": -5}, "notes_on_the_results": {"notes": ["With a gap as narrow as this crystal's, r²SCAN can put the wrong valley lowest, as it does in Ge.", "The relaxed crystal is itself among the listed phases, one from the Materials Project, and the Materials Project or the COD lists a sample in its space group.", "No moments survive from a start with parallel spins.", "The band gap is indirect, from a point near k = (0.16, 0.01, 0) to Γ. At their nearest, the two edges' k-points lie 0.10 Å⁻¹ apart. The least direct gap lies at Γ. Here k is in the reciprocal axes of the conventional cell.", "In r²SCAN, a gap as narrow as this crystal's is often half the real one, or less."]}, "run_times": {"relaxation_and_ground_state": ["r²SCAN single point, 4 runs (20 atoms): from 16 s (3×3×3 k-mesh) to 33 s (128 k-points) on 4 vCPUs (AMD EPYC), summing to 1.8 min.", "r²SCAN relaxation (20 atoms, 32 k-points, 4 steps): 26 s on 4 vCPUs (AMD EPYC).", "r²SCAN single point with band energies, 4 runs (20 atoms, 4×4×4 k-mesh): from 21 s (bands at 19 k-points) to 28 s (bands at 32 k-points) on 16 vCPUs (AMD EPYC), summing to 95 s.", "r²SCAN single point with band energies (20 atoms, 4×4×4 k-mesh, bands at 11 k-points): 35 s on 4 vCPUs (AMD EPYC).", "r²SCAN+SOC single point with band energies (20 atoms, 3×3×3 k-mesh, bands at 8 k-points): 30 s on 16 vCPUs (AMD EPYC).", "Together these used 45 vCPU-minutes."]}}